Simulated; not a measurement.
{"formula": "LaBiO3", "space_group": "R-3", "property": "Seebeck coefficient against doping and temperature", "of": {"carriers": "electrons"}, "method": {"name": "Boltzmann equation at a constant relaxation time, on HSE06's bands with spin–orbit coupling, as our own script fitted them to its levels and r²SCAN's", "program": "The DFT code and BoltzTraP2 26.3.1", "known_error": "In our only tests with gaps over 1 eV in r²SCAN, on three oxides and TiCoSb, whose gaps reach 2.2 eV, it fell short of all 14 measured coefficients, typically by a third."}, "notes": ["BoltzTraP2 interpolated the bands from 183 k-points that symmetry leaves distinct, and misses further points near the edges by about 1 meV.", "Each mass is that of one parabolic band with as many electrons and the same conductivity or Seebeck coefficient.", "The values without an axis are for grains of all orientations side by side.", "While one sign of carrier conducts, the coefficient depends on how the relaxation time changes with energy, and not on its length. The second set of values has scattering in proportion to the density of states, which in doped crystals missed measurements by more, nearly always falling short, and sometimes had the wrong sign.", "Doping only moves the Fermi level in the static crystal's bands, which is crude at 10²¹ per cm³. Phonon drag and polarons are left out, and whether the crystal can be so doped or so heated isn't calculated.", "The remaining notes are on the crystal's structure and ground state.", "With spin–orbit coupling a gap in r²SCAN is usually too narrow, so it needn't be nearer the real one than the gap without."], "caution": "The crystal's structure or ground state is in some doubt; see the notes after the results.", "values": {"net_doping_per_cm3": [1e+18, 1e+19, 1e+20, 1e+21], "seebeck_coefficient_microvolt_per_K": {"300 K": [-490, -295, -128, -67], "600 K": [-616, -420, -238, -113], "900 K": [-700, -502, -310, -148]}, "seebeck_coefficient_with_scattering_by_density_of_states_microvolt_per_K": {"300 K": [-432, -239, -74, 11], "600 K": [-524, -327, -140, -5], "900 K": [-594, -396, -203, -46]}, "seebeck_coefficient_by_axis_microvolt_per_K": {"a": {"300 K": [-492, -297, -133, -83], "600 K": [-639, -443, -264, -134], "900 K": [-727, -529, -337, -168]}, "c": {"300 K": [-489, -294, -124, -50], "600 K": [-602, -405, -220, -92], "900 K": [-677, -480, -288, -126]}}, "conductivity_over_relaxation_time_1e18_per_ohm_m_s": {"300 K": [0.034, 0.34, 3.2, 24], "600 K": [0.028, 0.28, 2.7, 20], "900 K": [0.021, 0.21, 2.1, 16]}, "conductivity_over_relaxation_time_by_axis_1e18_per_ohm_m_s": {"a": {"300 K": [0.018, 0.18, 1.8, 18], "600 K": [0.017, 0.17, 1.7, 15], "900 K": [0.015, 0.14, 1.4, 12]}, "c": {"300 K": [0.064, 0.64, 6.0, 35], "600 K": [0.051, 0.51, 4.7, 29], "900 K": [0.035, 0.35, 3.3, 23]}}, "fermi_level_above_the_conduction_band_bottom_eV": {"300 K": [-0.08, -0.02, 0.07, 0.23], "600 K": [-0.23, -0.11, 0.02, 0.2], "900 K": [-0.42, -0.24, -0.06, 0.16]}, "conductivity_mass_in_electron_masses": {"300 K": [0.83, 0.84, 0.88, 1.2], "600 K": [0.99, 1.0, 1.0, 1.4], "900 K": [1.3, 1.3, 1.4, 1.8]}, "seebeck_mass_in_electron_masses": {"300 K": [0.97, 0.98, 1.1, 2.3], "600 K": [1.3, 1.3, 1.4, 2.1], "900 K": [1.6, 1.7, 1.7, 2.0]}, "highest_power_factor_over_relaxation_time_1e10_W_per_m_K2_s": {"300 K": 11, "600 K": 25, "900 K": 35}, "doping_at_that_power_factor_per_cm3": {"300 K": 9e+20, "600 K": 8e+20, "900 K": 8e+20}, "seebeck_coefficient_at_that_power_factor_microvolt_per_K": {"300 K": -69, "600 K": -122, "900 K": -160}, "with_a_coefficient_of_at_least_100_microvolt_per_K": {"highest_power_factor_over_relaxation_time_1e10_W_per_m_K2_s": {"300 K": 5.7}, "doping_at_that_power_factor_per_cm3": {"300 K": 2e+20}, "seebeck_coefficient_at_that_power_factor_microvolt_per_K": {"300 K": -101}}, "gap_of_these_bands_eV": 3.93}, "structure": {"cell": {"a": 6.328, "c": 14.963}, "sites": [["La", "6c", 0, 0, 0.1304], ["Bi", "6c", 0, 0, 0.3525], ["O", "18f", 0.0354, 0.2782, 0.7429]], "relaxed_in": "r²SCAN", "starting_structure": "a calculated one from the Alexandria database"}, "ground_state": {"method": "r²SCAN", "program": "dft", "energy_above_hull_meV_per_atom": 84, "magnetic_order": "none"}, "notes_on_the_results": {"notes": ["The bands are r²SCAN's, corrected by a fit to HSE06's own levels at 44 k-points. Near the edges the fit misses a point that is left out of it by about 1 meV, on average.", "The bands have a gap of 3.93 eV, against a gap of 3.16 eV in r²SCAN with spin–orbit coupling. HSE06 places f bands only roughly, so these results would be unreliable if the narrow f bands of La lay near a band edge, which this calculation doesn't tell.", "Within 0.3 eV of their bottom, the conduction bands have minima at the zone-boundary point k = (0, 0, 1.5) (one valley) and at the zone-boundary point k = (0.5, 0, 0.5) (3 valleys, 0.17 eV higher). Here k is in the reciprocal axes of the conventional cell. Valleys with a barrier of under 15 meV between them count as one.", "The highest power factor is sought among the dopings of 10¹⁷ to 10²¹ per cm³ that give the coefficient the carriers' own sign, and leave the Fermi level within 0.5 eV of the gap. At 300 K its coefficient is under 100 μV/K in size, so the carriers' own conduction of heat would leave a poor thermoelectric.", "The remaining notes are on the crystal's structure and ground state.", "Another structure of this formula, one built by analogy with a form of LaAsO₃, in space group P2_1/m, lies 5 meV per atom below the crystal.", "Without spin–orbit coupling, a wide gap in r²SCAN of an oxide of Bi is typically within about 10% of the measured edge of absorption."]}, "run_times": {"this_property": ["r²SCAN+SOC single point with band energies, 5 runs (10 atoms, 4×4×4 k-mesh): from 8 s (bands at 6 k-points) to 23 s (bands at 120 k-points) on 16 vCPUs (AMD EPYC), summing to 67 s.", "Gaussian-process model of a hybrid's correction to the bands, 3 runs: 1 to 2 s each on 4 vCPUs (AMD EPYC), summing to 5 s.", "HSE06+SOC single point with band energies, 2 runs (10 atoms, 3×3×3 k-mesh, light settings): 88 s (bands at 21 k-points) and 98 s (bands at 17 k-points) on 16 vCPUs (AMD EPYC).", "BoltzTraP2, band interpolation and Boltzmann transport (10 atoms, 6 bands, 183 irreducible k-points): 6 s on 4 vCPUs (AMD EPYC).", "BoltzTraP2, band interpolation and search for valleys (10 atoms, 6 bands, 183 irreducible k-points): 3 s on 4 vCPUs (AMD EPYC).", "Together these used 68 vCPU-minutes."]}}